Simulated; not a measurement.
{"formula": "Li2YAtO6", "space_group": "R-3", "property": "relaxed structure and formation energy", "method": {"name": "r²SCAN", "program": "our DFT code", "known_error": "On oxides and halides in our tests, it missed measured formation enthalpies by 0.07 eV per atom and volumes by 1% on average. Its competing phases and elements may have used any of our builds."}, "notes": ["A learned potential took the relaxation's first steps, and DFT finished it. No distortion of lower symmetry was looked for, except any that an order of spins or orbitals brings, so the crystal may be unstable against one.", "The values with spin–orbit coupling rest on a further run, with no atom moved. All the others leave it out. In our tests on six compounds, our DFT code and VASP differed by 0.01 eV per atom on average in the coupling's effect on the formation energy.", "Our list of phases has no other structure of this formula, so none was compared.", "Nearly all the compounds of At from which the hull is built are copies of like elements' compounds, so a missing competing phase is likelier than usual.", "Spin–orbit coupling, left out unless a result names it, is strong in At. In our r²SCAN tests it raised four astatides' formation energies by 0.2 eV per At atom, lowered KAtF₄'s by as much, and narrowed the astatides' gaps by up to 0.9 eV.", "Astatine has no stable isotope, so this crystal is radioactive.", "The gap in r²SCAN is typically 20 to 30% too narrow, by our tests."], "structure": {"cell": {"a": 5.265, "c": 15.36}, "sites": [["Li", "6c", 0, 0, 0.2025], ["Y", "3a", 0, 0, 0], ["At", "3b", 0, 0, 0.5], ["O", "18f", 0.0121, 0.3634, 0.2392]], "relaxed_in": "r²SCAN", "before_relaxation": {"source": "a guess, made by putting other elements into another crystal's structure, with its cell estimated from like compounds, by learned potentials and a fit to DFT's volumes", "space_group": "R-3", "cell": {"a": 5.273, "c": 15.541}, "sites": [["Li", "6c", 0, 0, 0.1988], ["Y", "3a", 0, 0, 0], ["At", "3b", 0, 0, 0.5], ["O", "18f", 0.0056, 0.3586, 0.239]]}}, "values": {"formation_energy_eV_per_atom": -1.764, "energy_above_hull_meV_per_atom": 62, "band_gap_eV": 1.9, "gap_is_direct": false, "least_direct_gap_eV": 2.1, "density_g_per_cm3": 5.52, "volume_Å3_per_atom": 12.29, "magnetic_order": "none", "formation_energy_with_spin_orbit_eV_per_atom": -1.686, "band_gap_with_spin_orbit_eV": 1.94, "least_direct_gap_with_spin_orbit_eV": 2.15, "dimensions_of_bonding": 3, "is_polar": false, "nearest_neighbours_Å": {"Li–O": 1.96, "At–O": 1.99, "Y–O": 2.27}, "neighbours": {"Li": "6 O (3 at 1.96 and 3 at 2.41 Å) [LiO₆ octahedron, uneven bonds, angles 78 to 112°]", "Y": "6 O at 2.27 Å [YO₆ octahedron, angles 84 to 96°]", "At": "6 O at 1.99 Å", "O": "2 Li at 1.96 and 2.41 Å, 1 At at 1.99 Å and 1 Y at 2.27 Å"}, "shortest_distances_of_other_pairs_Å": {"Li–Y": 3.11, "Li–Li": 3.23}, "lowest_mixture_of_other_formulas": [{"formula": "Li5AtO6", "space_group": "C2/m", "share_of_atoms": 0.35, "formation_energy_eV_per_atom": -1.545, "structure_is_by_analogy": true}, {"formula": "Y6AtO12", "space_group": "R-3", "share_of_atoms": 0.317, "formation_energy_eV_per_atom": -3.182, "structure_is_by_analogy": true}, {"formula": "LiAtO3", "space_group": "Pnma", "share_of_atoms": 0.271, "formation_energy_eV_per_atom": -1.018, "structure_is_by_analogy": true}, {"formula": "O2", "space_group": "C2/m", "share_of_atoms": 0.062, "formation_energy_eV_per_atom": -0.028, "structure_is_from": "the Materials Project"}], "energy_above_that_mixture_meV_per_atom": 62}, "notes_on_the_results": {"notes": ["The hull is built from a list of measured and predicted phases of these elements, in the same method. Most of those were relaxed by a learned potential and then loosely by DFT, which in a few left the potential's cell as it was. Where a further search of such a phase's structure and magnetic order ended lower and lowers the hull, that result counts.", "Through its 6 O, Li shares a face with 1 Y, edges with 3 Li and 3 At, and corners with 3 Y. Through its 6 O, Y shares faces with 2 Li, and corners with 6 Li and 6 At. Through its 6 O, At shares edges with 6 Li, and corners with 6 Y.", "The formation energy is relative to bcc Li, hcp Y (ferromagnetic in r²SCAN, unlike the real metal; the moments lower that metal by about 40 meV per Y atom), solid At₂ (a calculated form, as the solid has never been made) and O₂ molecules.", "The relaxed crystal is itself among the listed phases, one built by analogy with a form of Li₂YIO₆.", "No moments survive from a start with parallel spins.", "The band gap is indirect, from the zone-boundary point k = (0.5, 0, 0.5) to the zone-boundary point k = (0, 0.5, 1). The least direct gap lies at the zone-boundary point k = (0, 0.5, 1). Here k is in the reciprocal axes of the conventional cell."]}, "run_times": {"relaxation_and_ground_state": ["The learned potential PET-MAD, first guess at the structure, which DFT may not use (10 atoms): 14 s on 4 vCPUs (Intel Xeon).", "Our DFT code, r²SCAN single point, 3 runs (10 atoms): from 6 s (4×4×4 k-mesh) to 22 s (81 k-points, spin-polarised) on 4 vCPUs (Intel Xeon), summing to 42 s.", "Our DFT code, r²SCAN relaxation (10 atoms, 81 k-points, 11 steps): 58 s on 4 vCPUs (Intel Xeon).", "Our DFT code, r²SCAN single point with band energies, 2 runs (10 atoms, 81 k-points): 8 s (bands at 30 k-points) and 14 s (bands at 92 k-points) on 4 vCPUs (Intel Xeon).", "Our DFT code, r²SCAN+SOC single point with band energies (10 atoms, 4×4×4 k-mesh, bands at 10 k-points): 36 s on 4 vCPUs (Intel Xeon).", "Together these used 11 vCPU-minutes."]}}